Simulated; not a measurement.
{"formula": "CuCo(PO4)2", "space_group": "P2_1/m", "property": "relaxed structure and formation energy", "method": {"name": "r²SCAN+U (U = 3 eV on Cu and 2.3 eV on Co)", "program": "dft", "known_error": "On oxides, oxysalts and halides of mono- and divalent Cu in our tests, each left out of the fit of its elements' energies, it missed measured formation enthalpies by 0.02 eV per atom on average. Its competing phases and elements may have used one too. Put on one zero, their energies agreed within 0.13 meV per atom in nine of ten, but about one magnetic run in fifty ended in another state."}, "notes": ["A learned potential took the relaxation's first steps, and DFT finished it. No distortion of lower symmetry was looked for, except any that an order of spins or orbitals brings, so the crystal may be unstable against one.", "The hull is built from a list of measured and predicted phases of these elements, in the same method. Most of those were relaxed by a learned potential and then loosely by DFT, which in a few left the potential's cell as it was.", "The energies of the metals with a U, and of O₂, F₂ and Cl₂, each have a shift that is fitted to measured formation enthalpies.", "A label such as P1 counts that element's sites, in the structure's order.", "The formation energy is relative to Cu's fitted energy, Co's fitted energy, black P (measured enthalpies usually start from red P or else from white P, which lies higher) and O₂'s fitted energy.", "Our list of phases has no other structure of this formula, so none was compared.", "Its gap is called direct or indirect in the zone of the magnetic cell, which is twice as large as the crystal's primitive cell and folds its bands.", "In our tests on oxides, the gap in r²SCAN with a U missed measured ones by 0.5 eV on average, and was about as often too wide as too narrow.", "r²SCAN+U can choose the wrong magnetic order, or give one to a crystal that really has none."], "caution": "Some of these results are doubtful; see the notes after them.", "structure": {"cell": {"a": 4.887, "b": 5.86, "c": 10.012, "beta": 95.73}, "sites": [["Cu", "2e", 0.1437, 0.25, 0.1928], ["Co", "2e", 0.4409, 0.25, 0.7057], ["P", "2e", 0.6062, 0.25, 0.4006], ["P", "2e", 0.9515, 0.25, 0.8919], ["O", "2e", 0.2513, 0.25, 0.8732], ["O", "2e", 0.2891, 0.25, 0.366], ["O", "2e", 0.6565, 0.25, 0.5522], ["O", "2e", 0.9035, 0.25, 0.0413], ["O", "4f", 0.2255, 0.5557, 0.1814], ["O", "4f", 0.2712, 0.537, 0.6623]], "relaxed_in": "r²SCAN+U (U = 3 eV on Cu and 2.3 eV on Co)", "before_relaxation": {"source": "a calculated one from the Alexandria database", "space_group": "P2_1/m", "cell": {"a": 5.004, "b": 5.931, "c": 10.168, "beta": 96.1}, "sites": [["Cu", "2e", 0.1525, 0.25, 0.1905], ["Co", "2e", 0.4379, 0.25, 0.7046], ["P", "2e", 0.6023, 0.25, 0.4022], ["P", "2e", 0.9481, 0.25, 0.8898], ["O", "2e", 0.2408, 0.25, 0.8664], ["O", "2e", 0.2909, 0.25, 0.3654], ["O", "2e", 0.6529, 0.25, 0.5531], ["O", "2e", 0.912, 0.25, 0.0392], ["O", "4f", 0.2324, 0.5564, 0.18], ["O", "4f", 0.275, 0.5372, 0.6584]]}}, "values": {"formation_energy_eV_per_atom": -1.752, "energy_above_hull_meV_per_atom": 105, "band_gap_eV": 0.36, "gap_is_direct": true, "least_direct_gap_eV": 0.36, "density_g_per_cm3": 3.64, "volume_Å3_per_atom": 11.89, "magnetic_order": "antiferromagnetic", "kind_of_order_is_decided_in_this_method": false, "net_moment_μB_per_formula_unit": 0.0, "dimensions_of_bonding": 3, "is_polar": false, "nearest_neighbours_Å": {"P–O": 1.5, "Cu–O": 1.81, "Co–O": 1.91}, "neighbours": {"Cu": "4 O (1 at 1.81, 1 at 1.82 and 2 at 1.84 Å) [CuO₄, with angles of 90, 94, 153 and 163°]", "Co": "6 O at 1.91 to 2.21 Å [CoO₆ octahedron, uneven bonds, angles 62 to 124°]", "P1 and P2": "4 O at 1.50 to 1.57 Å", "O1, O3 and O6": "1 P at 1.50 to 1.55 Å and 1 Co at 1.91 to 1.99 Å (P–O–Co 129 to 138°)", "O2 and O4": "1 P at 1.54 to 1.55 Å and 1 Cu at 1.81 to 1.82 Å (P–O–Cu 120 to 131°)", "O5": "1 P at 1.57 Å, 1 Cu at 1.84 Å (P–O–Cu 129°) and 1 Co at 2.21 Å"}, "shortest_distances_of_other_pairs_Å": {"Cu–Co": 3.65}, "lowest_mixture_of_other_formulas": [{"formula": "Co2P2O7", "space_group": "P2_1/c", "share_of_atoms": 0.458, "formation_energy_eV_per_atom": -2.133, "structure_is_from": "the Materials Project"}, {"formula": "Cu2P2O7", "space_group": "C2/c", "share_of_atoms": 0.458, "formation_energy_eV_per_atom": -1.918, "structure_is_from": "the Materials Project"}, {"formula": "O2", "share_of_atoms": 0.083}], "energy_above_that_mixture_meV_per_atom": 105}, "notes_on_the_results": {"notes": ["Occupations of the d shells' natural orbitals, out of 1 for each spin, with U = 2.3 eV on Co and 3 eV on Cu: Cu, majority 0.99 × 3, 0.98, 0.63 and minority 0.99 × 3, 0.98, 0.60; Co, majority 1.00 × 2, 0.99 × 3 and minority 1.00, 0.35, 0.25, 0.14, 0.13.", "The electrons with a U may settle in several states, and this is the lowest that a search found in this cell."]}, "run_times": {"relaxation_and_ground_state": ["The learned potential PET-OMat, first guess at the structure, which DFT may not use (24 atoms): 10 s on 4 vCPUs (AMD EPYC).", "r²SCAN+U single point, 4 runs (24 atoms): from 20 s (72 k-points, light settings) to 43 s (36 k-points, spin-polarised) on 4 vCPUs (AMD EPYC), summing to 1.9 min.", "r²SCAN+U single point, 19 runs: from 11 s (24 atoms, 80 k-points, spin-polarised, light settings) to 55 s (48 atoms, 75 k-points, spin-polarised) on 16 vCPUs (AMD EPYC), summing to 7.8 min.", "r²SCAN+U search for the lowest filling of the orbitals (24 atoms, 12 k-points, spin-polarised, light settings): 2.9 min on 4 vCPUs (AMD EPYC).", "r²SCAN+U search for the lowest filling of the orbitals (48 atoms, 9 k-points, spin-polarised, light settings): 18 s on 16 vCPUs (AMD EPYC).", "r²SCAN+U relaxation, 3 runs (24 atoms): from 16 s (168 k-points, 2 steps) to 34 s (72 k-points, spin-polarised, 7 steps) on 16 vCPUs (AMD EPYC), summing to 69 s.", "r²SCAN+U single point with band energies, 2 runs (48 atoms, 75 k-points, spin-polarised): 74 s (bands at 70 k-points) and 2.0 min (bands at 129 k-points) on 16 vCPUs (AMD EPYC).", "Together these used 3.7 vCPU-hours."]}}